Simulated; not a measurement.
{"formula": "Sr7Ru6O21", "space_group": "R3", "property": "magnetic moments under pressure", "method": {"name": "r²SCAN, from cells of slightly less and more volume with the shape and atoms relaxed, at 0 K", "program": "dft", "known_error": "In our tests of r²SCAN on three strongly magnetic metals, the net moment's fall with pressure was within 12% of the measured one in two of them, but three times too small in YFe₂, and in 29 crystals whose d ln m/d ln V was 1 or more, another meta-GGA found no magnetic order in half, and typically differed by a factor of two in the rest."}, "notes": ["The remaining notes are on the crystal's structure and ground state.", "Without a U, r²SCAN can turn an insulating oxide or halide with moments into a metal.", "r²SCAN can give a metal moments that are too large, or that the real one lacks, and can choose the wrong order."], "caution": "Some of these results are doubtful; see the notes after them.", "values": {"log_moment_slope_with_log_volume": 0.39, "hydrostatic_bulk_modulus_GPa": 143}, "structure": {"cell": {"a": 5.566, "c": 47.293}, "sites": [["Sr", "3a", 0, 0, 0], ["Sr", "3a", 0, 0, 0.0852], ["Sr", "3a", 0, 0, 0.2323], ["Sr", "3a", 0, 0, 0.468], ["Sr", "3a", 0, 0, 0.6156], ["Sr", "3a", 0, 0, 0.7021], ["Sr", "3a", 0, 0, 0.8503], ["Ru", "3a", 0, 0, 0.1601], ["Ru", "3a", 0, 0, 0.3055], ["Ru", "3a", 0, 0, 0.3956], ["Ru", "3a", 0, 0, 0.5405], ["Ru", "3a", 0, 0, 0.7788], ["Ru", "3a", 0, 0, 0.9222], ["O", "9b", 0.0034, 0.5333, 0.991], ["O", "9b", 0.004, 0.4616, 0.6107], ["O", "9b", 0.0035, 0.5483, 0.4705], ["O", "9b", 0.1215, 0.3348, 0.1841], ["O", "9b", 0.1241, 0.7883, 0.5641], ["O", "9b", 0.128, 0.3361, 0.4234], ["O", "9b", 0.1371, 0.8003, 0.0431]], "relaxed_in": "r²SCAN", "starting_structure": "a guess, made by putting other elements into another crystal's structure, and relaxing or resizing it with learned potentials"}, "ground_state": {"method": "r²SCAN", "program": "dft", "energy_above_hull_meV_per_atom": 4, "magnetic_order": "ferrimagnetic"}, "notes_on_the_results": {"notes": ["With 2% less and more volume (steps of 0.02 in ln V), and the shape and atoms relaxed, in the same magnetic order, the pressure changes by +3.00 and −2.71 GPa, which is a bulk modulus of 143 GPa. Each 1% of volume changes a by 0.28% and c by 0.44%.", "The integral of the spin density's size, which is 0.43 μB per atom, changes by −0.82% when squeezed and by +0.75% when stretched, so d ln m/d ln V is 0.39. The net moment doesn't change.", "Its elastic constants didn't settle whether the structure is mechanically stable, and these results are for it with its symmetry kept.", "The remaining notes are on the crystal's structure and ground state.", "The crystal's structure is within 0.1 Å of space group R32.", "The crystal's relaxation began in space group R-3 with 34 atoms in the primitive cell, and didn't keep that symmetry.", "The ground state leaves out spin–orbit coupling, which is strong on Ru, and can change or remove the moments, and with them the order and any gap."]}, "run_times": {"this_property": ["r²SCAN relaxation in a fixed cell, 5 runs (34 atoms, 324 k-points, spin-polarised): from 4.3 min (4 steps) to 7.4 min (7 steps) on 16 vCPUs (AMD EPYC), summing to 29 min."]}}